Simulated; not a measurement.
{"series": "Ga adatoms on TiN(111), with different endings", "what_changes": "the surface's ending", "about": "These values are gathered from the members' own records, and the series may have further members that aren't given here. A pair of members is compared in the methods that have both. The methods disagree on it if two put it in opposite orders, each by more than any stated margin, and it's otherwise too close to tell if one is within that margin. Signs are counted likewise. A percentage is null where the mean size is within the margin. Agreement between methods doesn't show that they're right.", "quantities": [{"quantity": "barrier for hopping, in the easiest direction, in eV", "methods_and_checks": ["Plane-wave PAW in the DFT code. Sites and paths were searched on a learned potential that was corrected to each member's first method, and were converged in every semilocal one, while any hybrid's values are single points. A barrier for hopping is the highest saddle on the lowest route that was found from the adatom's lowest site to a copy of it, less that site's energy. On flat faces, mostly of metals, r²SCAN+rVV10's barriers have a median error of 26% against 87 measurements, which misses our mark of 20%. Only 9 of them weren't on metals."], "members": [{"member": "TiN(111), with a full layer of F in the places of the next N", "r²SCAN+rVV10": 0.056, "rev-vdW-DF2": 0.044, "RPBE": 0.024}, {"member": "TiN(111), with a full layer of NH in the places of the next N", "note": "Its own record lists a doubt. The search's lowest site opens no bond of the surface's caps. A separate start, with the atom inside one of the surface's bonds to H, ended with one N–H bond open, 0.96 eV higher in r²SCAN+rVV10. That is only a local minimum, and other such structures, which can be far lower, weren't sought.", "r²SCAN+rVV10": 0.388, "rev-vdW-DF2": 0.335, "RPBE": 0.318}, {"member": "TiN(111), with a full layer of O in the places of the next N", "r²SCAN+rVV10": 0.054, "rev-vdW-DF2": 0.035, "RPBE": 0.025}, {"member": "bare TiN(111), ending in Ti", "note": "Its own record lists a doubt.", "rev-vdW-DF2": 0.21, "r²SCAN+rVV10": 0.188, "RPBE": 0.181}], "agreement": {"margin": 0.02, "all methods": {"on_each_member's_sign": {"agree": 4, "disagree": 0}, "on_each_pair's_order": {"agree": 5, "disagree": 0, "too_close_to_tell": 1}}, "rev-vdW-DF2 against r²SCAN+rVV10": {"on_each_member's_sign": {"agree": 4, "disagree": 0}, "on_each_pair's_order": {"agree": 5, "disagree": 0, "too_close_to_tell": 1}, "mean_difference": -0.0155, "mean_absolute_difference_as_percent_of_the_mean_size": 15.5, "mean_absolute_difference_in_changes_between_members_as_percent_of_their_mean_size": 20.5}, "RPBE against r²SCAN+rVV10": {"on_each_member's_sign": {"agree": 4, "disagree": 0}, "on_each_pair's_order": {"agree": 5, "disagree": 0, "too_close_to_tell": 1}, "mean_difference": -0.0345, "mean_absolute_difference_as_percent_of_the_mean_size": 20.1, "mean_absolute_difference_in_changes_between_members_as_percent_of_their_mean_size": 16.9}}}, {"quantity": "adsorption energy, in eV", "methods_and_checks": ["Plane-wave PAW in the DFT code. Sites and paths were searched on a learned potential that was corrected to each member's first method, and were converged in every semilocal one, while any hybrid's values are single points. An adsorption energy is from the clean slab and the free atom, and is negative where the atom binds. Against 26 measured adsorption energies of metal atoms, nearly all on metals, r²SCAN+rVV10's median error is 26% (0.53 eV; always guessing the measured median gives 15%), and it binds too strongly in 21. That misses our mark of 10%."], "members": [{"member": "TiN(111), with a full layer of F in the places of the next N", "r²SCAN+rVV10": -0.801, "rev-vdW-DF2": -1.01, "RPBE": -0.708}, {"member": "TiN(111), with a full layer of NH in the places of the next N", "note": "Its own record lists a doubt. The search's lowest site opens no bond of the surface's caps. A separate start, with the atom inside one of the surface's bonds to H, ended with one N–H bond open, 0.96 eV higher in r²SCAN+rVV10. That is only a local minimum, and other such structures, which can be far lower, weren't sought.", "r²SCAN+rVV10": -2.448, "rev-vdW-DF2": -2.328, "RPBE": -1.684}, {"member": "TiN(111), with a full layer of O in the places of the next N", "r²SCAN+rVV10": -2.712, "rev-vdW-DF2": -2.786, "RPBE": -2.222}, {"member": "bare TiN(111), ending in Ti", "note": "Its own record lists a doubt.", "rev-vdW-DF2": -3.347, "r²SCAN+rVV10": -3.575, "RPBE": -2.871}], "agreement": {"margin": 0.02, "all methods": {"on_each_member's_sign": {"agree": 4, "disagree": 0}, "on_each_pair's_order": {"agree": 6, "disagree": 0}}, "rev-vdW-DF2 against r²SCAN+rVV10": {"on_each_member's_sign": {"agree": 4, "disagree": 0}, "on_each_pair's_order": {"agree": 6, "disagree": 0}, "mean_difference": 0.0163, "mean_absolute_difference_as_percent_of_the_mean_size": 6.6, "mean_absolute_difference_in_changes_between_members_as_percent_of_their_mean_size": 17.5}, "RPBE against r²SCAN+rVV10": {"on_each_member's_sign": {"agree": 4, "disagree": 0}, "on_each_pair's_order": {"agree": 6, "disagree": 0}, "mean_difference": 0.513, "mean_absolute_difference_as_percent_of_the_mean_size": 21.5, "mean_absolute_difference_in_changes_between_members_as_percent_of_their_mean_size": 25.9}}}]}